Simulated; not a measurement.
{"formula": "IrTaO4", "space_group": "I4_1md", "property": "Mössbauer parameters", "of": {"nucleus": "193Ir"}, "method": {"name": "r²SCAN", "program": "dft", "known_error": "These runs use's own PAW data, which differ from the ground state's."}, "notes": ["Spin–orbit coupling is left out, which can move the gradients at and beside Ir and Ta. In our tests it moved some heavy elements' by next to nothing, and Bi's in Bi₂Se₃ by over half.", "The remaining notes are on the crystal's structure and ground state.", "In our tests on compounds of Rh, Ir, Pd, Pt or Au with oxygen or a halogen, the gap in r²SCAN was typically 30 to 50% narrower than HSE06's, which may itself be too wide.", "With spin–orbit coupling a gap in r²SCAN is usually too narrow, so it needn't be nearer the real one than the gap without."], "values": {"sites": {"Ir": {"isomer_shift_mm_per_s": -2.16, "quadrupole_splitting_mm_per_s": -3.46, "Vzz_1e21_V_per_m2": -21.9, "asymmetry": 0.41, "Vzz_axis": "at right angles to c (towards a neighbouring O)"}}}, "structure": {"cell": {"a": 6.756, "c": 5.97}, "sites": [["Ir", "4a", 0, 0, 0], ["Ta", "4a", 0, 0, 0.4809], ["O", "8b", 0, 0.1978, 0.7387], ["O", "8b", 0, 0.2054, 0.2591]], "relaxed_in": "r²SCAN", "starting_structure": "a calculated one from the Alexandria database"}, "ground_state": {"method": "r²SCAN", "program": "dft", "energy_above_hull_meV_per_atom": 95, "magnetic_order": "none"}, "notes_on_the_results": {"notes": ["The parameters are for atoms at rest. Velocities are for the γ ray of 73 keV. The splitting has the sign of eQVzz, for the ground level's tabulated quadrupole moment Q of +751 mb (Stone, IAEA, INDC(NDS)-0833, 2021).", "By Löwdin's projections in the DFT code, Ir's d orbitals hold 7.26 electrons, and dxy + dx²−y² − (dxz + dyz)/2 − dz² is −0.04, with z along the axis of Vzz. These counts move charge from anions to cations, so they compare only between sites with like neighbours, and to about 0.03 electron. A positive imbalance makes Vzz more positive, but uneven p orbitals, which aren't counted, often outweigh it.", "The isomer shift is against Ir metal, from the density at the nucleus by a straight line that is fitted to the measured shifts of 7 sites. So few sites make the known error itself unsure, and five of them are complex ions, which we calculated in salts of our own choice."]}, "run_times": {"this_property": ["r²SCAN single point with electric field gradients (12 atoms, 256 k-points): 6 s on 4 vCPUs (AMD EPYC).", "r²SCAN single point (12 atoms, 256 k-points): 13 s on 4 vCPUs (AMD EPYC).", "Together these used 76 vCPU-seconds."]}}